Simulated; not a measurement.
{"formula": "Ni2RhGa3", "space_group": "P4/mmm", "property": "orbital make-up of the electronic states", "method": {"name": "r²SCAN, with Löwdin's projections of the states", "program": "our DFT code", "known_error": "In our tests on 61 crystals, our DFT code and VASP agreed within 0.05 eV on a centre and 1 point on a share nine times in ten, but another choice of orbitals often changes a share by 10 to 60% of itself, and typically moves a centre by 0.1 eV, or by 0.3 for an early metal's d and 0.7 for a metal's p."}, "notes": ["Our DFT code projects the states on free atoms' orbitals, made orthogonal by Löwdin's method, and our own script averages over energy, so counts and shares are approximate.", "A shell's centre is the mean energy of the middle 80% of its filled states, over all its element's atoms, and its marks are the means around their 10% and 90% points. Its count includes its share of the bonds, so a formally empty shell has one too.", "Energies are from the Fermi level, and states are counted down to −12 eV, or −17 for Ga 4s and Ga 4p. A shell may have gaps between its marks, so its centre is a mean and needn't be a level. Weight in a distant band can pull a mark far out, and the centre too.", "Densities of states are of both spins, and are converged to about 5%, except beside narrow peaks and in dips. Those at the Fermi level are averaged over about 0.1 eV, so beside a steep edge they take in its tail.", "The rest of the states lies in shells that aren't named, such as most elements' outer s, or in no orbital, as between the atoms. Most metals' empty p shells aren't projected on, so their neighbours' counts and shares take in part of that weight."], "values": {"filled_shells": {"Ni 3d": {"electrons_per_atom": 8.9, "centre_eV": -2.2, "lower_mark_eV": -3.9, "upper_mark_eV": -1.0}, "Rh 4d": {"electrons_per_atom": 8.4, "centre_eV": -3.15, "lower_mark_eV": -5.7, "upper_mark_eV": -1.4}, "Ga 4s": {"electrons_per_atom": 1.0, "centre_eV": -8.02, "lower_mark_eV": -10.9, "upper_mark_eV": -4.5}, "Ga 4p": {"electrons_per_atom": 2.3, "centre_eV": -4.81, "lower_mark_eV": -9.2, "upper_mark_eV": -1.4}}, "states_at_the_fermi_level_per_eV_per_atom": 0.34, "mean_states_per_eV_per_atom_in_ranges_from_the_fermi_level": {"−1.5 to 0 eV": 0.51, "−0.3 to 0 eV": 0.42, "0 to 0.3 eV": 0.34, "0 to 1.5 eV": 0.33}, "shares_at_the_fermi_level_percent": {"Ni 3d": 46, "Ga 4p": 28, "Rh 4d": 15, "Ga 4s": 5, "the rest": 6}, "states_at_the_fermi_level_per_eV_per_atom_of_its_element": {"Ni 3d": 0.46, "Rh 4d": 0.3, "Ga 4s": 0.035, "Ga 4p": 0.19}}, "structure": {"cell": {"a": 2.921, "c": 8.774}, "sites": [["Ni", "2g", 0, 0, 0.3378], ["Rh", "1a", 0, 0, 0], ["Ga", "1d", 0.5, 0.5, 0.5], ["Ga", "2h", 0.5, 0.5, 0.1791]], "relaxed_in": "r²SCAN", "starting_structure": "a calculated one from the Alexandria database"}, "ground_state": {"method": "r²SCAN", "program": "our DFT code", "energy_above_hull_meV_per_atom": 41, "magnetic_order": "none"}, "notes_on_the_results": {"notes": ["Within 1.5 eV of the Fermi level the density of states, per eV and atom and averaged over about 0.1 eV, is highest (1.38) at the lower end of that range. Within 1.5 eV of the Fermi level it is lowest (0.24) at +1.20 eV."]}, "run_times": {"this_property": ["Our DFT code, r²SCAN single point with density of states (6 atoms, 576 k-points, 3,872-point k-mesh for the density of states): 30 s on 4 vCPUs (AMD EPYC)."]}}